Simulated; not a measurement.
{"formula": "MnGeAs2", "space_group": "I-42d", "property": "relaxed structure and ground state", "method": {"name": "PBE+U (U = 3.9 eV on Mn)", "program": "dft", "in_general": "The crystal is relaxed with density functional theory in a plane-wave PAW code, using PBE+U, with spin. That is PBE, a GGA functional, with Dudarev's U of 2.4 eV on V, 2.8 eV on Cr, 3.9 eV on Mn, 3.5 eV on Fe, 3.32 eV on Co, 6.2 eV on Ni, 4.38 eV on Mo and 6.2 eV on W. DFT starts from a learned potential's guess (PET-MAD or PET-OMat) where that lies near the starting structure, and from the starting structure too where the guess goes far. A few collinear magnetic orders are tried wherever a moment survives, and the relaxation keeps the starting symmetry unless such an order, or an order of the orbitals, lowers it. All this is at 0 K, for perfectly ordered crystals, without zero-point energy, spin–orbit coupling or long-range dispersion forces. Each U acts on the metal's d orbitals, made orthogonal to its neighbours' orbitals. The values are those that Wang et al. use (2021, Sci. Rep. 11, 15496), but we refitted V's, Cr's and Fe's to measured enthalpies, since theirs act on other orbitals and are too strong on these. With a U the d electrons can settle in several states. So where a magnetic ion's electrons have a choice of orbitals, or a magnet has little or no gap, the DFT code searches for the lowest state within the cell. Where its orbitals have less symmetry than the crystal, the atoms are free to follow.", "caveats": ["The U was chosen for oxides and halides, and favours moments. In our tests of r²SCAN+U the alloy FeAl, which has no magnetic order, got 2.7 μB on Fe."]}, "notes": ["The U was chosen for oxides and halides, and favours moments. In our tests of r²SCAN+U the alloy FeAl, which has no magnetic order, got 2.7 μB on Fe."], "values": {"volume_Å3_per_atom": 25.04, "density_g_per_cm3": 4.6, "band_gap_eV": 0.75, "least_direct_gap_eV": 0.75, "magnetic_order": "antiferromagnetic", "net_spin_moment_μB_per_formula_unit": 0.0, "largest_atomic_spin_moment_μB": 4.37}, "structure": {"cell": {"a": 5.961, "c": 11.276}, "sites": [["Mn", "4a", 0, 0, 0], ["Ge", "4b", 0, 0, 0.5], ["As", "8d", 0.2683, 0.25, 0.125]], "relaxed_in": "PBE+U (U = 3.9 eV on Mn)", "starting_structure": "a calculated one from the Alexandria database", "before_relaxation": {"space_group": "I-42d", "cell": {"a": 5.791, "c": 11.388}, "sites": [["Mn", "4a", 0, 0, 0], ["Ge", "4b", 0, 0, 0.5], ["As", "8d", 0.2445, 0.25, 0.125]]}}, "notes_on_the_results": {"notes": ["Relaxed MnGeAs₂: space group I-42d, 8 atoms in the primitive cell, 25.04 Å³ per atom, 4.60 g/cm³", "Neighbours: Mn has 4 As at 2.60 Å [MnAs₄ tetrahedron, angles 107 to 114°]. Ge has 4 As at 2.47 Å [GeAs₄ tetrahedron]. As has 2 Ge at 2.47 Å and 2 Mn at 2.60 Å.", "Formation energy: not given, since in PBE+U it is measured from an energy of Mn fitted to oxides and halides, which may not hold here. In our tests in r²SCAN+U such fitted energies put FeS₂, MoS₂, VN, WC and NiAl 0.3 to 0.6 eV per atom above their measured enthalpies.", "Energy above competing phases: not given, for the same reason.", "Magnetism: antiferromagnetic, with no net moment. Spins are opposed in all of the Mn–Mn pairs at 4.10 Å. The spins form alternating (001) layers, 2.8 Å apart. The moments within atomic spheres, whose radii are about 0.4 of each atom's shortest bond and so grow with it, are Mn ±4.37 μB.", "This is the lowest state found from six collinear starts. On the structure relaxed from parallel spins, rougher runs with fewer k-points give the states these energies in meV per Mn, by the share of Mn–Mn pairs that are opposed: this order (all at 4.12 Å and none at 5.98 Å), −42; 3/4 at 4.12 Å and half at 5.98 Å, −36; half at 4.12 Å and all at 5.98 Å, −25; half at 4.12 Å and none at 5.98 Å, −24; parallel, 0. With each relaxed and with the full k-points, this state lies 43 meV per Mn below parallel spins. The list leaves out further states, from −21 up.", "Occupations of the d shells' natural orbitals, out of 1 for each spin, with U = 3.9 eV on Mn: Mn, majority 0.99 × 5 and minority 0.11, 0.08 × 2, 0.02, 0.01.", "Band gap (PBE+U): 0.75 eV, direct, at Γ."], "on_the_method": {"caveats": ["Formation energy: not given, since in PBE+U it is measured from an energy of Mn fitted to oxides and halides, which may not hold here. In our tests in r²SCAN+U such fitted energies put FeS₂, MoS₂, VN, WC and NiAl 0.3 to 0.6 eV per atom above their measured enthalpies."]}}, "run_times": {"this_calculation": ["The learned potential PET-OMat, first guess at the structure, which DFT may not use (8 atoms): 14 s on 4 vCPUs (AMD EPYC).", "PBE+U single point, 14 runs (spin-polarised): from 6 s (8 atoms, 75 k-points, light settings) to 19 s (16 atoms, 64 k-points, light settings) on 4 vCPUs (AMD EPYC), summing to 2.7 min.", "PBE+U search for the lowest filling of the orbitals (8 atoms, 16 k-points, spin-polarised, light settings): 12 s on 4 vCPUs (AMD EPYC).", "PBE+U relaxation, 2 runs (8 atoms, spin-polarised): 21 s (5×5×5 k-mesh, 5 steps) and 28 s (200 k-points, 6 steps) on 4 vCPUs (AMD EPYC).", "PBE+U single point with band energies (8 atoms, 200 k-points, bands at 97 k-points, spin-polarised): 16 s on 16 vCPUs (Intel Xeon).", "PBE+U single point with band energies (8 atoms, 200 k-points, bands at 3 k-points, spin-polarised): 13 s on 4 vCPUs (AMD EPYC).", "Together these used 21 vCPU-minutes."]}}